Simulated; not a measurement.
{"material": "amorphous Tm₀.₉Ga₀.₁O₁.₅ on GaN", "family": "amorphous insulators on GaN and silicon carbide", "design": {"channel": "GaN", "host": "Tm", "guest": "Ga", "share": 0.1, "nitrogen": 0}, "what": "one cell of amorphous Tm₀.₉Ga₀.₁O₁.₅", "formula": "Ga4Tm36O60", "method": "Quenched from the melt with the learned potential PET-MAD, which also gave the vibrations, and relaxed with its cell in r²SCAN (our DFT code). The gap with vibrations is from one snapshot, so its difference from the gap at rest is noisy. A gap is at Γ. It passes over one filled level for every 20 anions, and up to as many empty ones that are spread over fewer than ten atoms. The optical permittivity is from r²SCAN in VASP.", "check_against_measurements": {"summary": "Barriers for holes were compared with 18 photoemission values from three groups, mostly of simple oxides on GaN. A change of insulator within one group's values was 0.63 eV off, against 1.03 eV for predicting no change, but among the metal oxides alone it was hardly better than predicting no change. Barriers for electrons failed the same check (1.6 eV off, no better than no change), and oxynitrides, the interface's own dipole and the other properties are unchecked.", "properties": {"barrier for holes": {"bar": "missed, with an error in a change of 0.63 eV, where 0.5 was allowed and predicting no change gives 1.03", "least_change_taken_as_resolved": "0.65 eV"}}, "failed": {"barrier for electrons": "an error in a change of 1.63 eV, against a bar of 0.50 and 1.60 for predicting no change"}}, "known_limit": "Against 12 measured cases on GaN and SiC, ten of this method's conduction edges were within about 0.8 eV, as often high as low. MgO's was about 3 eV too low, and that of an oxide of Al and Ti 1.5 eV too high. So a change in the barrier for electrons between insulators was no better than predicting none. Where our DFT code holds a lanthanide's 4f shell in the core, it uses pslibrary's PAW files with an added f projector. That projector was set by agreement with VASP, so a repeat in VASP isn't wholly independent.", "caveats": ["The learned potential treated Tm as Lu. DFT has Tm with its 4f shell in the core, so the edges leave out any 4f levels.", "By our own rule, a cell is partly crystallised if its cations' strongest Bragg peak is over half a perfect crystal's. Glassy ones have 0.15 to 0.4 of it, and some lie between.", "The hybrid's gaps of these glasses can miss those of real films by about 2 eV either way. Silica's is 9.9 eV against a measured 8.9 (Afanas'ev and Stesmans, 2000), and MgO's barriers on GaN are 2.3 eV for holes and 0.1 for electrons, against a measured 1.2 and 2.8 (Supardan and colleagues, 2019)."], "quench_ps": 13.8, "partly_crystallised": false, "density_g_cm3": 8.718, "optical_permittivity_zz": 3.732, "gap_ev": {"r2scan": 3.941, "hse06": 4.947, "dielectric_dependent_pbe0": 5.844, "dielectric_dependent_pbe0_with_vibrations": 5.684}, "cations": {"Ga": {"anions_around": 4.5, "median_bond_angstrom": 1.896}, "Tm": {"anions_around": 6.194, "median_bond_angstrom": 2.228}}, "largest_force_left_ev_angstrom": 0.027, "structure_from_learned_potential": {"lattice_angstrom": [[11.117, 0.0, 0.0], [0.0, 11.117, 0.0], [0.0, 0.0, 11.117]], "sites_fractional": [["O", 0.0567, 0.797, 0.5048], ["Tm", 0.9963, 0.1168, 0.8803], ["Tm", 0.1308, 0.5089, 0.2814], ["O", 0.6267, 0.2039, 0.9392], ["Tm", 0.9138, 0.838, 0.0843], ["O", 0.67, 0.3475, 0.4347], ["Tm", 0.7946, 0.8819, 0.8226], ["Tm", 0.6015, 0.3881, 0.6138], ["O", 0.0123, 0.897, 0.2564], ["Tm", 0.3352, 0.5896, 0.8098], ["Tm", 0.4024, 0.9501, 0.2352], ["O", 0.7643, 0.9447, 0.1915], ["O", 0.4542, 0.2467, 0.4461], ["O", 0.8198, 0.7118, 0.1982], ["O", 0.0662, 0.7535, 0.9929], ["Tm", 0.998, 0.6153, 0.8807], ["O", 0.7881, 0.4695, 0.6217], ["O", 0.7443, 0.4901, 0.2671], ["Tm", 0.3438, 0.1125, 0.5331], ["O", 0.4871, 0.4028, 0.2187], ["O", 0.7385, 0.0511, 0.4481], ["Tm", 0.8896, 0.0453, 0.307], ["O", 0.0088, 0.0574, 0.4622], ["O", 0.0301, 0.1574, 0.2238], ["O", 0.241, 0.5736, 0.4426], ["O", 0.5978, 0.4352, 0.807], ["O", 0.2765, 0.9456, 0.0891], ["O", 0.2605, 0.5755, 0.1462], ["O", 0.1462, 0.245, 0.9071], ["Tm", 0.6655, 0.6105, 0.8654], ["Tm", 0.2824, 0.0805, 0.9464], ["Tm", 0.4746, 0.3198, 0.9297], ["O", 0.5209, 0.1089, 0.2136], ["O", 0.4181, 0.9621, 0.865], ["O", 0.0164, 0.4317, 0.093], ["O", 0.3423, 0.4531, 0.678], ["Tm", 0.4595, 0.5766, 0.1151], ["O", 0.6369, 0.5601, 0.0458], ["Tm", 0.7282, 0.0893, 0.0636], ["Tm", 0.378, 0.243, 0.2425], ["O", 0.4793, 0.0116, 0.6203], ["O", 0.2162, 0.255, 0.5645], ["O", 0.5249, 0.8746, 0.3727], ["Tm", 0.6212, 0.8862, 0.5443], ["Ga", 0.5878, 0.4743, 0.3329], ["O", 0.9899, 0.373, 0.3077], ["Tm", 0.6526, 0.7909, 0.2531], ["Tm", 0.8168, 0.5487, 0.1028], ["Tm", 0.4097, 0.6976, 0.4219], ["O", 0.2268, 0.7275, 0.7146], ["Tm", 0.086, 0.8864, 0.6927], ["Tm", 0.1986, 0.4019, 0.0221], ["O", 0.8804, 0.9905, 0.9724], ["Tm", 0.8357, 0.1116, 0.6077], ["O", 0.9339, 0.9938, 0.7286], ["O", 0.7857, 0.2002, 0.2312], ["Tm", 0.6334, 0.1783, 0.3552], ["Tm", 0.1501, 0.9317, 0.4004], ["O", 0.7588, 0.7678, 0.4504], ["O", 0.3897, 0.2108, 0.7999], ["O", 0.7049, 0.9864, 0.6895], ["O", 0.3367, 0.2483, 0.0565], ["Tm", 0.2054, 0.3318, 0.7416], ["Tm", 0.191, 0.7642, 0.1385], ["O", 0.4791, 0.71, 0.8776], ["O", 0.4717, 0.7611, 0.5882], ["Ga", 0.9277, 0.3726, 0.65], ["O", 0.9536, 0.579, 0.4649], ["Tm", 0.0872, 0.23, 0.4017], ["Tm", 0.8235, 0.6614, 0.6002], ["Tm", 0.5655, 0.0852, 0.7805], ["Ga", 0.9427, 0.282, 0.1559], ["Tm", 0.9351, 0.7411, 0.3548], ["Tm", 0.3344, 0.4061, 0.4859], ["O", 0.9146, 0.2468, 0.7575], ["O", 0.235, 0.3449, 0.3237], ["O", 0.1509, 0.0021, 0.8353], ["O", 0.9225, 0.2751, 0.5162], ["Tm", 0.764, 0.3198, 0.8602], ["O", 0.283, 0.8109, 0.3149], ["O", 0.6792, 0.2282, 0.6875], ["Tm", 0.8452, 0.4236, 0.4112], ["O", 0.8382, 0.4957, 0.8967], ["O", 0.8688, 0.2326, 0.007], ["O", 0.2369, 0.9533, 0.583], ["O", 0.0657, 0.4536, 0.6645], ["Ga", 0.508, 0.8553, 0.9591], ["O", 0.5018, 0.8107, 0.1183], ["O", 0.1661, 0.5083, 0.8685], ["O", 0.3811, 0.4787, 0.9614], ["O", 0.6443, 0.9492, 0.9303], ["Tm", 0.3673, 0.8673, 0.6992], ["O", 0.2833, 0.077, 0.3519], ["O", 0.0531, 0.6678, 0.2313], ["Tm", 0.115, 0.6249, 0.581], ["O", 0.5338, 0.6354, 0.2871], ["O", 0.8226, 0.7247, 0.9489], ["O", 0.9709, 0.7109, 0.7159], ["O", 0.5006, 0.5074, 0.4806], ["O", 0.7034, 0.7384, 0.7185]]}, "structure_after_r2scan": {"lattice_angstrom": [[11.099, -0.177, 0.057], [-0.177, 11.195, -0.155], [0.057, -0.155, 11.227]], "sites_fractional": [["O", 0.0632, 0.7938, 0.5116], ["Tm", 0.9988, 0.1239, 0.8808], ["Tm", 0.1276, 0.4951, 0.2801], ["O", 0.6211, 0.2047, 0.9328], ["Tm", 0.9171, 0.8445, 0.0789], ["O", 0.6722, 0.3388, 0.4353], ["Tm", 0.8052, 0.8784, 0.8133], ["Tm", 0.5964, 0.3613, 0.6173], ["O", 0.018, 0.8856, 0.2611], ["Tm", 0.3167, 0.5979, 0.8172], ["Tm", 0.4029, 0.9454, 0.2413], ["O", 0.7613, 0.9425, 0.1778], ["O", 0.4543, 0.2457, 0.4469], ["O", 0.8228, 0.7218, 0.2006], ["O", 0.0673, 0.7457, 0.9998], ["Tm", 0.9897, 0.6237, 0.8726], ["O", 0.7732, 0.4708, 0.6146], ["O", 0.7453, 0.4934, 0.2741], ["Tm", 0.3519, 0.1274, 0.5587], ["O", 0.4964, 0.3869, 0.2286], ["O", 0.7387, 0.0485, 0.4405], ["Tm", 0.888, 0.0343, 0.3006], ["O", 0.0026, 0.0558, 0.46], ["O", 0.0307, 0.1446, 0.2204], ["O", 0.2429, 0.5705, 0.4343], ["O", 0.6063, 0.4295, 0.8135], ["O", 0.2686, 0.9358, 0.1027], ["O", 0.264, 0.5651, 0.1472], ["O", 0.1697, 0.246, 0.8859], ["Tm", 0.663, 0.6127, 0.8756], ["Tm", 0.2741, 0.0627, 0.9704], ["Tm", 0.4681, 0.3095, 0.8945], ["O", 0.5162, 0.1043, 0.2128], ["O", 0.416, 0.986, 0.8633], ["O", 0.0337, 0.4037, 0.1029], ["O", 0.2793, 0.4878, 0.6658], ["Tm", 0.4586, 0.539, 0.1252], ["O", 0.6352, 0.6026, 0.066], ["Tm", 0.7252, 0.085, 0.0559], ["Tm", 0.3747, 0.2332, 0.2464], ["O", 0.4888, 0.007, 0.6136], ["O", 0.2069, 0.2639, 0.5704], ["O", 0.5331, 0.8603, 0.3546], ["Tm", 0.6281, 0.8836, 0.5252], ["Ga", 0.5898, 0.4691, 0.3461], ["O", 0.9891, 0.3573, 0.3137], ["Tm", 0.6414, 0.7767, 0.2144], ["Tm", 0.8206, 0.5574, 0.1138], ["Tm", 0.408, 0.6963, 0.4146], ["O", 0.2193, 0.7368, 0.7217], ["Tm", 0.0893, 0.8935, 0.7017], ["Tm", 0.2046, 0.3931, 0.0178], ["O", 0.8807, 0.992, 0.9668], ["Tm", 0.8503, 0.1065, 0.5943], ["O", 0.9446, 0.0158, 0.7281], ["O", 0.7887, 0.1926, 0.2303], ["Tm", 0.6334, 0.1724, 0.3505], ["Tm", 0.1534, 0.9326, 0.4108], ["O", 0.7726, 0.7647, 0.4661], ["O", 0.4536, 0.2387, 0.7161], ["O", 0.7191, 0.9767, 0.6748], ["O", 0.3395, 0.2428, 0.0535], ["Tm", 0.1447, 0.358, 0.7363], ["Tm", 0.1837, 0.7509, 0.1488], ["O", 0.4619, 0.7331, 0.8558], ["O", 0.4724, 0.7645, 0.5758], ["Ga", 0.903, 0.3837, 0.6544], ["O", 0.9617, 0.5741, 0.4639], ["Tm", 0.0913, 0.2237, 0.4045], ["Tm", 0.8294, 0.6603, 0.608], ["Tm", 0.5873, 0.0827, 0.7644], ["Ga", 0.944, 0.2688, 0.1611], ["Tm", 0.9364, 0.7334, 0.3578], ["Tm", 0.33, 0.4077, 0.492], ["O", 0.946, 0.2829, 0.7734], ["O", 0.2372, 0.3408, 0.3286], ["O", 0.1383, 0.9943, 0.8622], ["O", 0.9327, 0.2828, 0.5272], ["Tm", 0.7703, 0.3211, 0.8701], ["O", 0.2793, 0.8083, 0.3213], ["O", 0.7166, 0.2273, 0.6911], ["Tm", 0.8472, 0.42, 0.4133], ["O", 0.8304, 0.501, 0.9179], ["O", 0.8667, 0.2275, 0.0077], ["O", 0.2409, 0.9621, 0.5949], ["O", 0.0167, 0.5038, 0.6893], ["Ga", 0.5029, 0.8689, 0.947], ["O", 0.4972, 0.8321, 0.1037], ["O", 0.1548, 0.509, 0.8808], ["O", 0.3894, 0.474, 0.9487], ["O", 0.646, 0.9524, 0.9129], ["Tm", 0.3766, 0.8647, 0.698], ["O", 0.2824, 0.0792, 0.3632], ["O", 0.0401, 0.6436, 0.2258], ["Tm", 0.1257, 0.6262, 0.5772], ["O", 0.5284, 0.6235, 0.2872], ["O", 0.8234, 0.7305, 0.9501], ["O", 0.9547, 0.7486, 0.7329], ["O", 0.5041, 0.4984, 0.4911], ["O", 0.7042, 0.724, 0.73]]}, "run_times": ["r²SCAN and HSE06 on the channel's crystal in our DFT code (4 atoms): 11 s on 16 vCPUs (Intel Xeon).", "melt, quench and vibrations of the glass with PET-MAD, 6 runs (100 atoms): 1,895 to 3,968 s each on 4 vCPUs (AMD EPYC).", "r²SCAN relaxation of the glass in our DFT code, 6 runs (100 atoms): 242 to 997 s each on 16 vCPUs (AMD EPYC, Intel Xeon).", "levels of the glass in our DFT code, once with HSE06 and twice with dielectric-dependent PBE0, 6 runs (100 atoms): 244 to 625 s each on 16 vCPUs (AMD EPYC, Intel Xeon).", "melt and quench of the insulator on the channel with PET-MAD, 10 runs (282 atoms): 1,004 to 2,566 s each on 16 vCPUs (AMD EPYC, Intel Xeon).", "r²SCAN relaxation of the stack in our DFT code, 10 runs (372 atoms): 448 to 1,087 s each on 16 vCPUs (AMD EPYC, Intel Xeon)."]}